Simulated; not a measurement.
{"formula": "Pd4Pt5", "space_group": "Immm", "property": "relaxed structure and formation energy", "method": {"name": "r²SCAN", "program": "dft", "known_error": "On alloys and other crystals with few anions or none in our tests, it missed measured formation enthalpies by 0.05 eV per atom and volumes by 1.5% on average. Its competing phases and elements may have used any of our builds. Put on one zero, their energies agreed within 0.13 meV per atom in nine of ten, but about one magnetic run in fifty ended in another state."}, "notes": ["A learned potential took the relaxation's first steps, and DFT finished it. No distortion of lower symmetry was looked for, except any that an order of spins or orbitals brings, so the crystal may be unstable against one.", "The values with spin–orbit coupling rest on a further run, with no atom moved and the spins started along c. All the others leave it out.", "The hull is built from a list of measured and predicted phases of these elements, in the same method. Most of those were relaxed by a learned potential and then loosely by DFT, which in a few left the potential's cell as it was.", "In our tests the cohesive energies of 22 transition metals missed by 0.4 eV per atom on average, and a compound carries its elements' errors in proportion.", "The states at the Fermi level are averaged over about 0.1 eV.", "A label such as Pd1 counts that element's sites, in the structure's order.", "The formation energy is relative to fcc Pd (ferromagnetic in r²SCAN, unlike the real metal; the moments lower that metal by about 10 meV per Pd atom) and fcc Pt.", "Our list of phases has no other structure of this formula, so none was compared."], "caution": "Some of these results are doubtful; see the notes after them.", "structure": {"cell": {"a": 2.766, "b": 8.345, "c": 11.771}, "sites": [["Pd", "4g", 0, 0.3348, 0], ["Pd", "4i", 0, 0, 0.3347], ["Pt", "2a", 0, 0, 0], ["Pt", "8l", 0, 0.3322, 0.3328]], "relaxed_in": "r²SCAN", "before_relaxation": {"source": "a calculated one from the Alexandria database", "space_group": "Immm", "cell": {"a": 2.781, "b": 8.399, "c": 11.929}, "sites": [["Pd", "4g", 0, 0.3344, 0], ["Pd", "4i", 0, 0, 0.3343], ["Pt", "2a", 0, 0, 0], ["Pt", "8l", 0, 0.3324, 0.3329]]}}, "values": {"formation_energy_eV_per_atom": -0.026, "energy_above_hull_meV_per_atom": 12, "cohesive_energy_eV_per_atom": 5.0, "band_gap_eV": 0.0, "states_at_fermi_level_per_eV_per_atom": 1.86, "unenhanced_sommerfeld_coefficient_mJ_per_K2_per_mol_of_atoms": 4.38, "density_g_per_cm3": 17.12, "volume_Å3_per_atom": 15.1, "magnetic_order": "ferromagnetic", "kind_of_order_is_decided_in_this_method": false, "formation_energy_with_spin_orbit_eV_per_atom": -0.03, "band_gap_with_spin_orbit_eV": 0.0, "dimensions_of_bonding": 3, "is_polar": false, "nearest_neighbours_Å": {"Pd–Pd": 2.76, "Pt–Pt": 2.76}, "neighbours": {"Pd1": "7 Pd (5 at 2.76 and 2 at 2.77 Å) and 5 Pt (4 at 2.78 and 1 at 2.79 Å) [cuboctahedron]", "Pd2": "6 Pd (4 at 2.76 and 2 at 2.77 Å) and 6 Pt (2 at 2.77 and 4 at 2.79 Å) [cuboctahedron]", "Pt1": "10 Pt (2 at 2.77 and 8 at 2.78 Å) and 2 Pd at 2.79 Å [cuboctahedron]", "Pt2": "7 Pt at 2.76 to 2.80 Å and 5 Pd (1 at 2.77, 2 at 2.78 and 2 at 2.79 Å) [cuboctahedron]"}, "lowest_mixture_of_other_formulas": [{"formula": "PdPt", "space_group": "R-3m", "share_of_atoms": 0.556, "formation_energy_eV_per_atom": -0.04, "structure_is_from": "the Materials Project"}, {"formula": "Pd3Pt5", "space_group": "R-3m", "share_of_atoms": 0.444, "formation_energy_eV_per_atom": -0.036, "structure_is_from": "Alexandria"}], "energy_above_that_mixture_meV_per_atom": 12}, "notes_on_the_results": {"notes": ["The relaxed crystal is itself among the listed phases, one from Alexandria.", "The magnetic order is undecided, since the lowest states are too close to rank with confidence. DFT often gives a metal weak moments that the real one lacks, so this one's may not be real.", "Its states at the Fermi level have no value with spin–orbit coupling, since the ground state and the further runs with it and without it don't all have the same net moment, which may or may not be the coupling's doing.", "Spin–orbit coupling takes its largest spin moment from 0.30 to 0.12 μB."]}, "run_times": {"relaxation_and_ground_state": ["The learned potential PET-MAD, first guess at the structure, which DFT may not use (9 atoms): 20 s on 4 vCPUs (AMD EPYC).", "r²SCAN single point, 18 runs (9 atoms): from 15 s (375 k-points, light settings) to 66 s (375 k-points, spin-polarised, light settings) on 4 vCPUs (AMD EPYC), summing to 10 min.", "r²SCAN single point, 8 runs (spin-polarised): from 19 s (9 atoms, 375 k-points, light settings) to 2.6 min (18 atoms, 270 k-points, light settings) on 16 vCPUs (AMD EPYC), summing to 6.9 min.", "r²SCAN relaxation, 2 runs: 12 s (9 atoms, 320 k-points, 5 steps) and 58 s (18 atoms, 324 k-points, spin-polarised, 4 steps) on 16 vCPUs (AMD EPYC).", "r²SCAN single point, 9 runs (18 atoms, 192 k-points, spin-polarised, light settings): 50 to 91 s each on 16 vCPUs (AMD EPYC), summing to 9.5 min.", "r²SCAN single point with band energies (9 atoms, 648 k-points, bands at 259 k-points, spin-polarised): 30 s on 16 vCPUs (AMD EPYC).", "r²SCAN single point with density of states (9 atoms, 144 k-points, 1,152-point k-mesh for the density of states, spin-polarised): 12 s on 16 vCPUs (AMD EPYC).", "r²SCAN+SOC single point with density of states (9 atoms, 144 k-points, 1,152-point k-mesh for the density of states): 45 s on 16 vCPUs (AMD EPYC).", "Together these used 5.8 vCPU-hours."]}}